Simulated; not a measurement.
{"formula": "Mg2AsN3", "space_group": "Cmc2_1", "property": "point defect", "of": {"defect": "Mo on As's site"}, "method": {"name": "HSE06 supercell at one k-point, with the atoms held where r²SCAN left them after a search in PBEsol, and corrected for its size", "program": "VASP 6.6.1, with our DFT code for the band gap and the permittivities, and pydefect 0.10.1 for the correction"}, "notes": ["Charges from +1 to −1 were calculated, in a supercell of 72 atoms whose images lie 9.9 Å apart. There, at one mean-value k-point, away from Γ, VASP relaxed eleven defect structures with PBEsol, and then, with r²SCAN, the best at each charge that the defect held. A relaxation stops, often at its first step in the second functional, once it is predicted to gain under 4 meV more in the first or 8 meV in the second, and that gain is counted. One that runs out of steps may have up to 50 meV left. The size correction (after Kumagai and Oba) uses a static permittivity of 7.6 to 10.5 by axis.", "Where Mo has a partly filled d or f shell, its levels are less sure, since its structures and spins come from semilocal functionals, and a hybrid too can misplace such a shell.", "Only the nearest neighbours are listed, so longer bonds may be left out.", "The remaining notes are on the crystal's structure and ground state.", "The gap in r²SCAN is typically 20 to 30% too narrow, by our tests."], "caution": "Some of these results are doubtful; see the notes after them.", "structure": {"cell": {"a": 9.93, "b": 5.745, "c": 5.036}, "sites": [["Mg", "8b", 0.1661, 0.163, 0], ["As", "4a", 0, 0.3334, 0.5005], ["N", "4a", 0, 0.3675, 0.8674], ["N", "8b", 0.1494, 0.1884, 0.4138]], "relaxed_in": "r²SCAN", "starting_structure": "a calculated one, made by putting other elements into a structure from the Materials Project or the Crystallography Open Database and relaxing it with the learned potential PET-OMat"}, "values": {"host_band_gap_eV": 4.1, "stable_charges": [1, 0, -1], "transition_levels": [{"charges": "+1/0", "above_valence_band_eV": 2.2, "below_conduction_band_eV": 1.91}, {"charges": "0/-1", "above_valence_band_eV": 3.79, "below_conduction_band_eV": 0.31}]}, "ground_state": {"method": "r²SCAN", "program": "our DFT code", "energy_above_hull_meV_per_atom": 0, "magnetic_order": "none"}, "notes_on_the_results": {"notes": ["VASP then ran HSE06 on three of the defect's structures and on the perfect cell, with the atoms held. Those are the states that were stable in r²SCAN or might become so, with any other spin that lay lowest in PBEsol but that neither of the two could hold, and the hybrid hasn't tested any other charge. The valence-band top is the perfect cell's highest level, moved by r²SCAN's step from its k-point to the true top, and the gap of 4.1 eV is HSE06's by our DFT code.", "As the Fermi level rises through the gap, the defect's charge goes from +1 to 0, then −1. (+1/0) lies 2.20 eV above the valence-band top and 1.91 eV below the conduction-band bottom. (0/−1) lies 3.79 eV above the valence-band top and 0.31 eV below the conduction-band bottom.", "Counting from the valence-band top, the study from r²SCAN's energies, in the same gap, has (+1/0) at 2.37 eV; (0/−1) at 3.89 eV.", "At a charge of +1, it has 4 N at 1.81 to 1.92 Å, where As had 4 N at 1.76 to 1.86 Å. At a charge of 0, with one unpaired electron and 86% of the atoms' spin on one Mo, it has 4 N at 1.84 to 1.99 Å, where As had 4 N at 1.76 to 1.86 Å. At a charge of −1, it has 4 N at 1.85 to 2.06 Å, where As had 4 N at 1.76 to 1.86 Å.", "At a charge of +1, HSE06 leaves a force of 0.8 eV/Å, net of any in the perfect cell, on an atom, so that state might gain up to some tenths of an eV by relaxing.", "HSE06 often makes so wide a gap too narrow, by a few tenths of an eV or, in the widest, by over 2 eV, so levels may lie further from one edge or both than is given, and one just inside the true gap may be missed."], "on_the_method": {"known_error": "Twenty donors' levels were 0.13 eV from measured ones on average, but the eight deeper than 0.1 eV were 0.3 off and the worst 1.2."}}, "run_times": {"this_property": ["Our DFT code, r²SCAN single point (12 atoms, 72 k-points): 6 s on 4 vCPUs (Intel Xeon 6975P-C).", "Our DFT code, HSE06 single point with band energies (12 atoms, 36 k-points, bands at 3 k-points): 38 s on 16 vCPUs (Intel Xeon).", "Our DFT code, r²SCAN single point with band energies (12 atoms, 126 k-points, bands at 4 k-points): 8 s on 4 vCPUs (AMD EPYC 9R14).", "Our DFT code, r²SCAN DFPT Γ-point phonons, permittivity and Born charges with their ground state (12 atoms, 72 k-points, further k-points of its own for the field's response): 28 s on 16 vCPUs (AMD EPYC).", "pydefect, finite-size charge corrections, 12 runs: 2 s each on 4 vCPUs, summing to 24 s.", "Its runs, timed or not, include those on the perfect crystal, and the semilocal search for the defect's structures."]}}